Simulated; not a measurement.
{"kind": "a ferroelectric domain wall's energy and its barrier to moving", "material": "LiNbO₃", "phase": "the lithium niobate structure (R3c, on hexagonal axes), whose non-polar parent is R-3c", "condition": "a bulk crystal strained across its polar axis, by +1% in both directions, with c relaxed, as in a film", "wall": "180° wall on (10-10), the X wall", "method": "Plane-wave PAW DFT at 0 K, with no applied field and no zero-point energy, in our DFT code, whose builds are named with the runs below. The main method is r²SCAN+rVV10, on whose forces the structures were relaxed. The periodic cell has 170 sites and two walls, and is 25 Å long. Its first two vectors are the single domain's, and its third was free, under that domain's own stress, so that the energies are enthalpies. The two domains were joined at a plane and relaxed, from 2 starts. The learned potential PET-MAD then relaxed 15 shaken or shifted copies of one wall, and DFT tried 1 of the other forms that it found. The step is a climbing elastic band of 15 images, on which one wall moves by 1.49 Å to its next like place, everywhere at once. PET-MAD relaxed 2 starting paths, and DFT 1 of them, with steps that the potential proposed. Since the path can have several humps, each method's barrier is its highest single point among the images that lie over 60% of the way up its band, or up the main method's, less any that ties with the top. LDA and HSE06 may have a lower path of their own, or a higher point between two images. All that was done again in r²SCAN and PBEsol, each from its own relaxed crystal. The values in LDA and HSE06 are single points on the main method's structures, stretched to each one's own lattice, which tend to agree better than separate relaxations would. Our DFT code's energies are on a 2×4×1 k-mesh through Γ, where the relaxations had it shifted, at a cutoff of 540 eV (510 in HSE06). Its search for lower electronic states was on for each of those points, which were closed shells, without spin. A real wall moves far more easily, by small nuclei and with the help of heat.", "numerical_checks": "In a few early wurtzites and PbTiO₃, VASP's wall energies and barriers on the same structures lay within 3% of these. In 19 walls a search three times as wide changed no energy by over 0.1%, and lowered no barrier by over 3.4 mJ/m² (7%). In short cells of 17 wurtzites and PbTiO₃ the RPA's wall energies lay 3 to 14% over r²SCAN's, and its barriers within 9%. In AgI, CuI and CuBr its energies were 25 to 290% higher, and its barriers up to 41%. In nine fluorites its energies lay within 3%, but for the Pbca wall's, which were about 10 mJ/m² (35 to 71%) lower, and its barriers were up to 54% higher. In longer cells GaN's values moved by under 1%, and the energy and barrier of PbTiO₃'s 90° wall by 1.5 and 11%.", "series": ["The 180° wall on (10-10), the X wall, in bulk LiNbO₃ that is strained across its polar axis, changing the biaxial strain"], "lab_check": "No measured barrier or binding energy was found, nor any directly measured wall energy, so those are unchecked. The main method met all three marks on walls' structure, which were set beforehand. Across LiNbO₃'s Y wall Nb's shift changes by 55.5 pm, against an imaged 55 (1% more), and goes from −90% to +90% in 4.8 Å, against 2.6 to 5.2 (arXiv:1807.06525). The Y wall is 11% lower than the X wall, and is the one that real domains favour (as quoted in arXiv:1611.02059).", "doubts": ["Some of these results are doubtful; see the notes after them."], "wall_energy_mJ_per_m2": {"r²SCAN+rVV10": 189.9, "r²SCAN": 193.3, "PBEsol": 157.6, "LDA": 130.3, "HSE06": 198.4}, "barrier_to_one_step_mJ_per_m2": {"r²SCAN+rVV10": 19.9, "r²SCAN": 19.7, "PBEsol": 16.4, "LDA": 16.0, "HSE06": 19.6}, "agreement": "The methods agree on the sign of the wall's energy, and span 34% of the largest value. The methods agree on the sign of the barrier, and span 20% of the largest value.", "frame": "The wall lies in the xy plane, with the domain A above it and B below, and a step moves it upwards, so that B grows. From the non-polar parent, A's cations are shifted against its anions towards +x, and B's towards −x, and at a 90° wall both towards +z as well. A row is a line of atoms along x.", "in_r²SCAN+rVV10": {"single_domain": {"lattice_Å": {"a": 5.168, "c": 13.757}, "tensile_stress_GPa": {"a": 2.3, "c": 0.0}, "change_of_polarisation_as_the_wall_passes_by_Berry_phases_µC_per_cm2": 161.7}, "expansion_across_the_wall_pm": 0, "offset_of_A's_Nb_lattice_from_B's_along_x_and_y_pm": [28, 0], "width_2ξ_of_a_tanh_profile_Å": 2.2, "largest_polar_shift_along_y_in_the_wall_Å": 0.0, "rows_across_the_wall": {"columns": "element, height above the wall (Å), shift along x (Å) from the middle of its 6 oxygens, or for Li of the triangle that it passes through", "rows": ["Nb -5.2 -0.268", "Li -5.2 -0.694", "Nb -3.7 -0.253", "Li -3.7 -0.690", "Nb -2.2 -0.206", "Li -2.2 -0.629", "Nb -0.7 -0.128", "Li -0.7 -0.581", "Nb 0.7 0.128", "Li 0.7 0.580", "Nb 2.2 0.206", "Li 2.2 0.627", "Nb 3.7 0.254", "Li 3.7 0.691", "Nb 5.2 0.270", "Li 5.2 0.691"]}, "bonds_and_charges": {"about": "An ion's neighbours are the counter-ions within 1.27 times the mean of its three shortest bonds.", "in_a_domain": {"Li": {"ions_by_number_of_neighbours": {"6": 2}, "shortest_mean_longest_bond_Å": [2.058, 2.152, 2.246], "least_and_most_Bader_charge": [0.91, 0.91]}, "Nb": {"ions_by_number_of_neighbours": {"6": 2}, "shortest_mean_longest_bond_Å": [1.881, 2.006, 2.131], "least_and_most_Bader_charge": [2.87, 2.87]}, "O": {"least_and_most_Bader_charge": [-1.26, -1.26]}}, "within_2.9_Å_of_the_wall": {"O": {"least_and_most_Bader_charge": [-1.32, -1.23]}, "Li": {"ions_by_number_of_neighbours": {"6": 8}, "shortest_mean_longest_bond_Å": [2.018, 2.175, 2.421], "least_and_most_Bader_charge": [0.91, 0.91]}, "Nb": {"ions_by_number_of_neighbours": {"6": 8}, "shortest_mean_longest_bond_Å": [1.884, 1.995, 2.112], "least_and_most_Bader_charge": [2.89, 2.9]}}, "the_same_at_the_top_of_the_step": {"Li": {"ions_by_number_of_neighbours": {"3": 1, "6": 7}, "shortest_mean_longest_bond_Å": [1.964, 2.162, 2.502], "least_and_most_Bader_charge": [0.91, 0.91]}, "Nb": {"ions_by_number_of_neighbours": {"6": 8}, "shortest_mean_longest_bond_Å": [1.886, 1.994, 2.136], "least_and_most_Bader_charge": [2.89, 2.91]}, "O": {"least_and_most_Bader_charge": [-1.31, -1.22]}}}, "step": {"wall's_area_in_the_cell_Å2": 71.1, "images'_energies_meV": [0, 9, 27, 50, 70, 83, 88, 88, 87, 88, 88, 82, 69, 49, 26, 9, 0], "share_of_the_step's_dipole_by_formal_charges": [0.0, 0.06, 0.11, 0.17, 0.23, 0.29, 0.35, 0.39, 0.5, 0.62, 0.65, 0.71, 0.77, 0.83, 0.89, 0.94, 1.0], "furthest_move": "Li, by 1.15 Å", "field_that_would_tilt_every_image_below_the_start_to_first_order_MV_per_cm": 2.9}}, "in_r²SCAN": {"lattice_Å": {"a": 5.189, "c": 13.806}, "tensile_stress_GPa": {"a": 2.2, "c": 0.0}, "change_of_polarisation_as_the_wall_passes_by_Berry_phases_µC_per_cm2": 163.3, "width_2ξ_Å": 2.2}, "in_PBEsol": {"lattice_Å": {"a": 5.184, "c": 13.745}, "tensile_stress_GPa": {"a": 2.1, "c": 0.0}, "change_of_polarisation_as_the_wall_passes_by_Berry_phases_µC_per_cm2": 156.5, "width_2ξ_Å": 2.2}, "band_edges": {"about": "On the k-mesh, with the potentials lined up in the middles of the domains.", "r²SCAN+rVV10": {"gap_of_a_single_domain_eV": 4.006, "gap_of_the_cell_with_walls_eV": 3.151, "shifts_of_its_valence_and_conduction_edges_eV": [0.2, -0.66]}, "HSE06": {"gap_of_a_single_domain_eV": 5.003, "gap_of_the_cell_with_walls_eV": 4.139, "shifts_of_its_valence_and_conduction_edges_eV": [0.19, -0.67]}}, "structure_in_r²SCAN+rVV10": {"about": "The atoms within 5.5 Å of the plane where the domains were joined, in Å.", "cell": [[13.757, 0.0, 0.0], [0.0, 5.168, 0.0], [4.605, 2.584, 25.355]], "atoms": ["O 12.614 0.843 -5.440", "O 5.735 4.172 -5.441", "Li 2.745 2.509 -5.216", "Li 9.624 2.506 -5.216", "Nb -0.272 2.501 -5.232", "Nb 6.607 2.515 -5.232", "O 3.441 0.576 -5.184", "O 10.319 4.440 -5.183", "O 8.023 0.935 -5.075", "O 1.145 4.080 -5.075", "O 8.023 3.446 -3.948", "O 1.144 1.570 -3.948", "Li 11.902 -0.062 -3.731", "Li 5.023 -0.090 -3.731", "Nb 8.913 -0.067 -3.753", "Nb 2.034 -0.086 -3.754", "O 12.587 3.151 -3.710", "O 5.708 1.865 -3.710", "O 3.444 3.524 -3.564", "O 10.322 1.492 -3.564", "O 3.418 0.871 -2.447", "O 10.297 4.145 -2.447", "Li 7.356 2.525 -2.203", "Li 0.477 2.491 -2.203", "Nb 4.347 2.496 -2.230", "Nb 11.226 2.520 -2.230", "O 8.011 0.577 -2.212", "O 1.132 4.439 -2.213", "O 12.574 0.903 -2.093", "O 5.696 4.114 -2.093", "O 12.600 3.410 -0.993", "O 5.722 1.606 -0.993", "Li 2.733 -0.056 -0.765", "Li 9.612 -0.096 -0.765", "Nb -0.206 -0.062 -0.778", "Nb 6.673 -0.090 -0.778", "O 3.329 3.162 -0.736", "O 10.208 1.854 -0.736", "O 7.919 3.562 -0.535", "O 1.040 1.455 -0.535", "O 7.875 0.978 0.533", "O 0.997 4.039 0.533", "Li 13.061 2.528 0.764", "Li 6.182 2.488 0.764", "Nb 9.121 2.494 0.777", "Nb 2.243 2.522 0.777", "O 12.465 0.578 0.734", "O 5.586 4.438 0.734", "O 3.195 0.827 0.990", "O 10.073 4.190 0.990", "O 3.220 3.487 2.091", "O 10.099 1.530 2.091", "Li 8.438 5.109 2.201", "Li 1.559 5.074 2.202", "Nb 4.569 5.105 2.228", "Nb 11.447 5.078 2.228", "O 7.784 3.161 2.211", "O 0.905 1.855 2.211", "O 12.377 3.455 2.446", "O 5.498 1.562 2.447", "O 12.350 0.940 3.562", "O 5.472 4.076 3.562", "Li 3.894 2.523 3.732", "Li 10.773 2.493 3.732", "Nb 13.761 2.497 3.754", "Nb 6.883 2.519 3.754", "O 3.208 0.568 3.707", "O 10.087 4.448 3.707", "O 7.772 0.863 3.945", "O 0.893 4.153 3.945", "O 7.769 3.523 5.074", "O 0.890 1.493 5.074", "Li 13.044 5.092 5.211", "Li 6.166 5.092 5.211", "Nb 9.190 5.100 5.228", "Nb 2.311 5.083 5.228", "O 12.356 3.157 5.187", "O 5.477 1.859 5.187", "O 3.182 3.429 5.439", "O 10.061 1.586 5.439"]}, "notes_on_the_results": {"doubts": ["In r²SCAN+rVV10: The cell's two walls aren't alike, so the energy rests on their mean, while the step is one's."]}, "run_times": ["r²SCAN+rVV10 relaxation of the unit cell in our DFT code, with starts or steps proposed by the learned potential PET-MAD, and its Berry phases, 2 runs (10 atoms): 70 to 77 s each on 8 vCPUs (AMD EPYC).", "r²SCAN+rVV10 relaxations and elastic bands of a clean wall in our DFT code, with starts or steps proposed by the learned potential PET-MAD (170 atoms): 2,189 s on 16 vCPUs (AMD EPYC).", "r²SCAN+rVV10 elastic band in our DFT code, repeated with more images, with starts or steps proposed by the learned potential PET-MAD (170 atoms): 1,955 s on 16 vCPUs (AMD EPYC).", "r²SCAN+rVV10 single points in our DFT code, with a search for lower electronic states (170 atoms): 1,742 s on 16 vCPUs (AMD EPYC).", "LDA relaxation of the unit cell in our DFT code, with starts or steps proposed by the learned potential PET-MAD, and its Berry phases, 2 runs (10 atoms): 43 to 51 s each on 8 vCPUs (AMD EPYC).", "LDA single points in our DFT code, with a search for lower electronic states (170 atoms): 568 s on 16 vCPUs (Intel Xeon).", "HSE06 relaxation of the unit cell in our DFT code, with starts or steps proposed by the learned potential PET-MAD, 2 runs (10 atoms): 81 to 138 s each on 8 vCPUs (AMD EPYC).", "HSE06 single points in our DFT code, with a search for lower electronic states (170 atoms): 224 s on one H100.", "r²SCAN relaxation of the unit cell in our DFT code, with starts or steps proposed by the learned potential PET-MAD, and its Berry phases, 2 runs (10 atoms): 77 to 94 s each on 8 vCPUs (AMD EPYC).", "r²SCAN relaxations and elastic bands of a clean wall in our DFT code, with starts or steps proposed by the learned potential PET-MAD (170 atoms): 1,442 s on 16 vCPUs (AMD EPYC).", "r²SCAN elastic band in our DFT code, repeated with more images, with starts or steps proposed by the learned potential PET-MAD, 2 runs (170 atoms): 922 to 5,394 s each on 16 vCPUs (AMD EPYC, Intel Xeon).", "r²SCAN single points in our DFT code, with a search for lower electronic states (170 atoms): 3,030 s on 16 vCPUs (Intel Xeon).", "PBEsol relaxation of the unit cell in our DFT code, with starts or steps proposed by the learned potential PET-MAD, and its Berry phases, 2 runs (10 atoms): 50 to 51 s each on 8 vCPUs (AMD EPYC).", "PBEsol relaxations and elastic bands of a clean wall in our DFT code, with starts or steps proposed by the learned potential PET-MAD (170 atoms): 1,687 s on 16 vCPUs (AMD EPYC).", "PBEsol elastic band in our DFT code, repeated with more images, with starts or steps proposed by the learned potential PET-MAD, 2 runs (170 atoms): 728 to 1,712 s each on 16 vCPUs (AMD EPYC).", "PBEsol single points in our DFT code, with a search for lower electronic states (170 atoms): 533 s on 16 vCPUs (Intel Xeon)."]}